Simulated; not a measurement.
{"formula": "LiPd2Ge", "space_group": "Fm-3m", "property": "relaxed structure and ground state", "method": {"name": "MS2", "program": "VASP 6.6.1", "in_general": "The crystal is relaxed with density functional theory in VASP, a plane-wave PAW code, using MS2, a meta-GGA functional, with spin. DFT starts from a learned potential's guess (PET-MAD or PET-OMat) where that lies near the starting structure, and from the starting structure too where the guess goes far. A few collinear magnetic orders are tried wherever a moment survives, and the relaxation keeps the starting symmetry unless such an order lowers it. All this is at 0 K, for perfectly ordered crystals, without zero-point energy, spin–orbit coupling, a Hubbard U or long-range dispersion forces. VASP gives the energies, forces and stresses, and our own optimiser moves the atoms and the cell, with the stress corrected for the finite cutoff. In our tests, runs on one structure settled in states up to 0.17 eV per atom apart, and volumes were up to 8% too small."}, "values": {"volume_Å3_per_atom": 13.4, "density_g_per_cm3": 9.06, "formation_energy_eV_per_atom": -0.617, "band_gap_eV": 0.0, "magnetic_order": "none"}, "structure": {"cell": {"a": 5.985}, "sites": [["Li", "4a", 0, 0, 0], ["Pd", "8c", 0.25, 0.25, 0.25], ["Ge", "4b", 0.5, 0.5, 0.5]], "relaxed_in": "MS2", "starting_structure": "a calculated one from the Materials Project", "before_relaxation": {"space_group": "Fm-3m", "cell": {"a": 6.024}, "sites": [["Li", "4a", 0, 0, 0], ["Pd", "8c", 0.25, 0.25, 0.25], ["Ge", "4b", 0.5, 0.5, 0.5]]}}, "notes_on_the_results": {"notes": ["Relaxed LiPd₂Ge: space group Fm-3m, 4 atoms in the primitive cell, 13.40 Å³ per atom, 9.06 g/cm³", "Neighbours: Li has 8 Pd at 2.59 Å and 6 Ge at 2.99 Å. Pd has 4 Li at 2.59 Å, 4 Ge at 2.59 Å and 6 Pd at 2.99 Å. Ge has 8 Pd at 2.59 Å and 6 Li at 2.99 Å.", "Formation energy: −0.617 eV per atom, from bcc Li (space group Im-3m), fcc Pd (space group Fm-3m, ferromagnetic in MS2, unlike the real metal) and Ge (space group Fd-3m).", "Magnetism: no moments. No lower state came from starting with parallel or opposed spins.", "Band gap (MS2): none, so it is a metal. The density of states at the Fermi level, averaged over about 0.1 eV, is 0.43 per eV per atom."]}, "run_times": {"this_calculation": ["VASP, MS2 single point, 9 runs (light settings): from 31 s (4 atoms, 432 k-points) to 5.6 min (8 atoms, 216 k-points, spin-polarised) on 4 vCPUs (AMD EPYC), summing to 23 min.", "The learned potential PET-OMat, finite-difference Hessian to precondition DFT's relaxation, 2 runs (4 atoms): 8 s each on 4 vCPUs (Intel Xeon).", "VASP, MS2 relaxation (4 atoms, 7×7×7 k-mesh, 2 steps): 1.8 min on 4 vCPUs (AMD EPYC).", "VASP, MS2 relaxation (4 atoms, 2,000 k-points, 3 steps): 3.5 min on 16 vCPUs (AMD EPYC).", "VASP, MS2 single point with band energies (4 atoms, 9×9×9 k-mesh, bands at 83 k-points): 2.8 min on 4 vCPUs (AMD EPYC).", "Together these used 2.8 vCPU-hours."]}}